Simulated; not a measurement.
{"series": "Crystals in P6_3/m with 6 Nb and 2+6 X in the primitive cell: Hall coefficients", "what_changes": "the element X, and at times its site or the structure's type", "about": "These values are gathered from the members' own records, and the series may have further members that aren't given here. A pair of members is compared in the methods that have both. The methods disagree on it if two put it in opposite orders, each by more than any stated margin, and it's otherwise too close to tell if one is within that margin. Signs are counted likewise. A percentage is null where the mean size is within the margin. Agreement between methods doesn't show that they're right.", "quantities": [{"quantity": "the mean weak-field Hall coefficient at 295 K, for equal mean free paths, in 1e-10 m³/C", "methods_and_checks": ["Plane-wave PAW DFT, on perfect crystals at zero pressure, some of which may really be disordered, or stable only at another pressure or temperature. The main method is r²SCAN. Every method takes the main one's 0 K lattice. The transport is semiclassical, and the scattering isn't calculated: all states are assumed to have equal paths. The mean is a third of the Hall tensor's trace, and is negative for electrons. Our Hall coefficients missed their lab check, which was fixed beforehand for equal paths. In 15 nonmagnetic compounds at room temperature, two of them silicides and none an aluminide, the main method's differed from the measured ones by a median 59%, with one sign wrong, and 5 of 14 elements' signs were wrong too. For equal times the compounds' differed by 57%, with no sign wrong. With the phonons' own scattering they differed by 39%, with no sign wrong, in the 14 that gave a value. Most of the measurements are of films or were read off figures, and three doubtful ones were left out. Other studies of three of our worst misses, which we looked for only afterwards, differ from those used by up to tenfold and lie nearer to ours, so these figures may overstate our errors up to twofold."], "members": [{"member": "Nb3S4 (P6_3/m)", "note": "In HSE06 the program warned of a possible lower state, with a gap or unpaired spins, though true metals can get that warning too. None was searched for. The mean Hall coefficient's sign depends on the scattering: r²SCAN's for equal paths is the opposite of that for equal times, and so may be wrong. In r²SCAN its ρλ differs 5.6-fold between directions, so a polycrystal's Hall coefficient can lie far from this mean.", "r²SCAN": 7.99, "PBEsol": 3.13, "LAK": 10.7, "HSE06": 7.47, "r²SCAN with spin–orbit coupling": 6.47}, {"member": "Nb3Se4 (P6_3/m)", "note": "In HSE06 the program warned of a possible lower state, with a gap or unpaired spins, though true metals can get that warning too. None was searched for. The mean Hall coefficient's sign depends on the scattering: r²SCAN's for equal paths is the opposite of that for equal times, and so may be wrong. In r²SCAN its ρλ differs 17-fold between directions, so a polycrystal's Hall coefficient can lie far from this mean. In HSE06 it conducts so poorly in some direction that the Hall components with the current or the Hall voltage along it, and so their mean, may be numerically unsure. In PBEsol the Hall tensor's terms change sharply with energy, which our row of energies may not resolve, so at 295 K it may be 10% off or more.", "r²SCAN": -17.9, "PBEsol": -17.7, "LAK": -9.89, "HSE06": 24.3, "r²SCAN with spin–orbit coupling": -21.8}, {"member": "Nb3Te4 (P6_3/m)", "note": "Dispersion may matter to its structure, and was left out, so any weakly bound layers or chains may lie too far apart. In HSE06 the program warned of a possible lower state, with a gap or unpaired spins, though true metals can get that warning too. None was searched for. For a field along at least one axis, the Hall coefficient's sign depends on the scattering. In r²SCAN its ρλ differs 23-fold between directions, so a polycrystal's Hall coefficient can lie far from this mean. In r²SCAN, LAK, HSE06 and r²SCAN with spin–orbit coupling it conducts so poorly in some direction that the Hall components with the current or the Hall voltage along it, and so their mean, may be numerically unsure.", "r²SCAN": 49.7, "PBEsol": 36.8, "LAK": 10.3, "HSE06": -71.6, "r²SCAN with spin–orbit coupling": 46.8}], "agreement": {"margin": 0.05, "all methods": {"on_each_member's_sign": {"agree": 1, "disagree": 2}, "on_each_pair's_order": {"agree": 0, "disagree": 3}}, "PBEsol against r²SCAN": {"on_each_member's_sign": {"agree": 3, "disagree": 0}, "on_each_pair's_order": {"agree": 3, "disagree": 0}, "mean_difference": -5.85, "mean_absolute_difference_as_percent_of_the_mean_size": 23.8, "mean_absolute_difference_in_changes_between_members_as_percent_of_their_mean_size": 19.4}, "LAK against r²SCAN": {"on_each_member's_sign": {"agree": 3, "disagree": 0}, "on_each_pair's_order": {"agree": 2, "disagree": 1}, "mean_difference": -9.56, "mean_absolute_difference_as_percent_of_the_mean_size": 66.3, "mean_absolute_difference_in_changes_between_members_as_percent_of_their_mean_size": 70.1}, "HSE06 against r²SCAN": {"on_each_member's_sign": {"agree": 1, "disagree": 2}, "on_each_pair's_order": {"agree": 0, "disagree": 3}, "mean_difference": -26.5, "mean_absolute_difference_as_percent_of_the_mean_size": 217.0, "mean_absolute_difference_in_changes_between_members_as_percent_of_their_mean_size": 241.9}, "r²SCAN with spin–orbit coupling against r²SCAN": {"on_each_member's_sign": {"agree": 3, "disagree": 0}, "on_each_pair's_order": {"agree": 3, "disagree": 0}, "mean_difference": -2.77, "mean_absolute_difference_as_percent_of_the_mean_size": 11.0, "mean_absolute_difference_in_changes_between_members_as_percent_of_their_mean_size": 3.5}}}, {"quantity": "the mean weak-field Hall coefficient at 295 K, for equal relaxation times, in 1e-10 m³/C", "methods_and_checks": ["Plane-wave PAW DFT, on perfect crystals at zero pressure, some of which may really be disordered, or stable only at another pressure or temperature. The main method is r²SCAN. Every method takes the main one's 0 K lattice. The transport is semiclassical, and the scattering isn't calculated: all states are assumed to have equal times. The mean is a third of the Hall tensor's trace, and is negative for electrons. Our Hall coefficients missed their lab check, which was fixed beforehand for equal paths. In 15 nonmagnetic compounds at room temperature, two of them silicides and none an aluminide, the main method's differed from the measured ones by a median 59%, with one sign wrong, and 5 of 14 elements' signs were wrong too. For equal times the compounds' differed by 57%, with no sign wrong. With the phonons' own scattering they differed by 39%, with no sign wrong, in the 14 that gave a value. Most of the measurements are of films or were read off figures, and three doubtful ones were left out. Other studies of three of our worst misses, which we looked for only afterwards, differ from those used by up to tenfold and lie nearer to ours, so these figures may overstate our errors up to twofold."], "members": [{"member": "Nb3S4 (P6_3/m)", "note": "In HSE06 the program warned of a possible lower state, with a gap or unpaired spins, though true metals can get that warning too. None was searched for. The mean Hall coefficient's sign depends on the scattering: r²SCAN's for equal paths is the opposite of that for equal times, and so may be wrong. In r²SCAN its ρλ differs 5.6-fold between directions, so a polycrystal's Hall coefficient can lie far from this mean.", "r²SCAN": -3.96, "PBEsol": -3.44, "LAK": -3.99, "HSE06": -10.6, "r²SCAN with spin–orbit coupling": -3.91}, {"member": "Nb3Se4 (P6_3/m)", "note": "In HSE06 the program warned of a possible lower state, with a gap or unpaired spins, though true metals can get that warning too. None was searched for. The mean Hall coefficient's sign depends on the scattering: r²SCAN's for equal paths is the opposite of that for equal times, and so may be wrong. In r²SCAN its ρλ differs 17-fold between directions, so a polycrystal's Hall coefficient can lie far from this mean. In HSE06 it conducts so poorly in some direction that the Hall components with the current or the Hall voltage along it, and so their mean, may be numerically unsure. In PBEsol the Hall tensor's terms change sharply with energy, which our row of energies may not resolve, so at 295 K it may be 10% off or more.", "r²SCAN": 3.84, "PBEsol": -7.03, "LAK": 2.09, "HSE06": 11.6, "r²SCAN with spin–orbit coupling": 6.33}, {"member": "Nb3Te4 (P6_3/m)", "note": "Dispersion may matter to its structure, and was left out, so any weakly bound layers or chains may lie too far apart. In HSE06 the program warned of a possible lower state, with a gap or unpaired spins, though true metals can get that warning too. None was searched for. For a field along at least one axis, the Hall coefficient's sign depends on the scattering. In r²SCAN its ρλ differs 23-fold between directions, so a polycrystal's Hall coefficient can lie far from this mean. In r²SCAN, LAK, HSE06 and r²SCAN with spin–orbit coupling it conducts so poorly in some direction that the Hall components with the current or the Hall voltage along it, and so their mean, may be numerically unsure.", "r²SCAN": 30.2, "PBEsol": 26.5, "LAK": -4.56, "HSE06": -38.6, "r²SCAN with spin–orbit coupling": 35.2}], "agreement": {"margin": 0.05, "all methods": {"on_each_member's_sign": {"agree": 1, "disagree": 2}, "on_each_pair's_order": {"agree": 0, "disagree": 3}}, "PBEsol against r²SCAN": {"on_each_member's_sign": {"agree": 2, "disagree": 1}, "on_each_pair's_order": {"agree": 2, "disagree": 1}, "mean_difference": -4.68, "mean_absolute_difference_as_percent_of_the_mean_size": 39.7, "mean_absolute_difference_in_changes_between_members_as_percent_of_their_mean_size": 33.3}, "LAK against r²SCAN": {"on_each_member's_sign": {"agree": 2, "disagree": 1}, "on_each_pair's_order": {"agree": 1, "disagree": 2}, "mean_difference": -12.2, "mean_absolute_difference_as_percent_of_the_mean_size": 96.2, "mean_absolute_difference_in_changes_between_members_as_percent_of_their_mean_size": 101.7}, "HSE06 against r²SCAN": {"on_each_member's_sign": {"agree": 2, "disagree": 1}, "on_each_pair's_order": {"agree": 1, "disagree": 2}, "mean_difference": -22.6, "mean_absolute_difference_as_percent_of_the_mean_size": 218.9, "mean_absolute_difference_in_changes_between_members_as_percent_of_their_mean_size": 224.1}, "r²SCAN with spin–orbit coupling against r²SCAN": {"on_each_member's_sign": {"agree": 3, "disagree": 0}, "on_each_pair's_order": {"agree": 3, "disagree": 0}, "mean_difference": 2.51, "mean_absolute_difference_as_percent_of_the_mean_size": 19.8, "mean_absolute_difference_in_changes_between_members_as_percent_of_their_mean_size": 14.5}}}, {"quantity": "the transverse magnetoresistance at 295 K, in 10 T and for a path of 10 nm, in %", "methods_and_checks": ["Plane-wave PAW DFT, on perfect crystals at zero pressure, some of which may really be disordered, or stable only at another pressure or temperature. The main method is r²SCAN. Every method takes the main one's 0 K lattice. The transport is semiclassical, and the scattering isn't calculated: all states are assumed to have equal paths. It's a mean over three axes at right angles, and has no lab check."], "members": [{"member": "Nb3S4 (P6_3/m)", "note": "In HSE06 the program warned of a possible lower state, with a gap or unpaired spins, though true metals can get that warning too. None was searched for.", "r²SCAN": 2.1, "PBEsol": 2.4, "LAK": 1.9, "HSE06": 1.7, "r²SCAN with spin–orbit coupling": 1.8}, {"member": "Nb3Se4 (P6_3/m)", "note": "In HSE06 the program warned of a possible lower state, with a gap or unpaired spins, though true metals can get that warning too. None was searched for.", "r²SCAN": 1.5, "PBEsol": 1.8, "LAK": 1.4, "HSE06": 1.3, "r²SCAN with spin–orbit coupling": 1.3}, {"member": "Nb3Te4 (P6_3/m)", "note": "Dispersion may matter to its structure, and was left out, so any weakly bound layers or chains may lie too far apart. In HSE06 the program warned of a possible lower state, with a gap or unpaired spins, though true metals can get that warning too. None was searched for.", "r²SCAN": 1.4, "PBEsol": 1.2, "LAK": 2.0, "HSE06": 2.1, "r²SCAN with spin–orbit coupling": 1.3}], "agreement": {"margin": 0.01, "all methods": {"on_each_member's_sign": {"agree": 3, "disagree": 0}, "on_each_pair's_order": {"agree": 1, "disagree": 2}}, "PBEsol against r²SCAN": {"on_each_member's_sign": {"agree": 3, "disagree": 0}, "on_each_pair's_order": {"agree": 3, "disagree": 0}, "mean_difference": 0.133, "mean_absolute_difference_as_percent_of_the_mean_size": 16.0, "mean_absolute_difference_in_changes_between_members_as_percent_of_their_mean_size": 71.4}, "LAK against r²SCAN": {"on_each_member's_sign": {"agree": 3, "disagree": 0}, "on_each_pair's_order": {"agree": 1, "disagree": 2}, "mean_difference": 0.1, "mean_absolute_difference_as_percent_of_the_mean_size": 18.0, "mean_absolute_difference_in_changes_between_members_as_percent_of_their_mean_size": 114.3}, "HSE06 against r²SCAN": {"on_each_member's_sign": {"agree": 3, "disagree": 0}, "on_each_pair's_order": {"agree": 1, "disagree": 2}, "mean_difference": 0.0333, "mean_absolute_difference_as_percent_of_the_mean_size": 26.0, "mean_absolute_difference_in_changes_between_members_as_percent_of_their_mean_size": 157.1}, "r²SCAN with spin–orbit coupling against r²SCAN": {"on_each_member's_sign": {"agree": 3, "disagree": 0}, "on_each_pair's_order": {"agree": 2, "disagree": 0, "too_close_to_tell": 1}, "mean_difference": -0.2, "mean_absolute_difference_as_percent_of_the_mean_size": 12.0, "mean_absolute_difference_in_changes_between_members_as_percent_of_their_mean_size": 28.6}}}]}